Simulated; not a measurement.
{"formula": "Cs3Nb2OCl10", "space_group": "I4/mmm", "property": "electric field gradients and quadrupole couplings", "method": {"name": "r²SCAN+rVV10", "program": "dft", "known_error": "In our tests on 74 crystals, none a known magnet or with a U, 83 quadrupole couplings lay typically 10% from the measured ones, but small ones can be far off, and in four salts with nearly degenerate d orbitals Fe's Mössbauer splittings were mostly 1.6 to 3 times too large."}, "notes": ["The gradients are for atoms at rest. Vzz is the tensor's principal value of largest size. A coupling is the size of eQVzz/h, for the isotope's tabulated quadrupole moment Q (Stone, IAEA, INDC(NDS)-0833, 2021). A site's number counts its element's sites in the structure's order.", "The gradients are those of the magnetic state, whose order, uneven filling of the orbitals or slight distortion can give a site a gradient or an asymmetry that the structure's symmetry forbids. Where it makes a site's atoms differ, the largest is given. An NQR line leaves out the hyperfine field of that order, which would split it.", "The remaining notes are on the crystal's structure and ground state.", "r²SCAN+rVV10 can choose the wrong magnetic order, or give one to a crystal that really has none."], "caution": "Some of these results are doubtful; see the notes after them.", "values": {"sites": {"Cs1": {"Vzz_1e21_V_per_m2": 2.14, "asymmetry": 0.06, "isotope": "133Cs", "quadrupole_coupling_size_MHz": 0.177, "highest_NQR_line_MHz": 0.038}, "Cs2": {"Vzz_1e21_V_per_m2": -0.67, "asymmetry": 0.56, "isotope": "133Cs", "quadrupole_coupling_size_MHz": 0.056, "highest_NQR_line_MHz": 0.012}, "Nb": {"Vzz_1e21_V_per_m2": -12.9, "asymmetry": 0.87, "isotope": "93Nb", "quadrupole_coupling_size_MHz": 99.6, "highest_NQR_line_MHz": 15.5}, "O": {"Vzz_1e21_V_per_m2": 0.3, "asymmetry": 0.38, "isotope": "17O", "quadrupole_coupling_size_MHz": 0.183, "highest_NQR_line_MHz": 0.053}, "Cl1": {"Vzz_1e21_V_per_m2": 6.62, "asymmetry": 0.27, "Vzz_axis": "along c (towards a neighbouring Nb)", "isotope": "35Cl", "quadrupole_coupling_size_MHz": 13.1, "highest_NQR_line_MHz": 6.62}, "Cl2": {"Vzz_1e21_V_per_m2": 8.19, "asymmetry": 0.33, "Vzz_axis": "at right angles to c (towards a neighbouring Nb)", "isotope": "35Cl", "quadrupole_coupling_size_MHz": 16.2, "highest_NQR_line_MHz": 8.24}}}, "structure": {"cell": {"a": 7.388, "c": 17.79}, "sites": [["Cs", "2a", 0, 0, 0], ["Cs", "4d", 0, 0.5, 0.25], ["Nb", "4e", 0, 0, 0.3942], ["O", "2b", 0, 0, 0.5], ["Cl", "4e", 0, 0, 0.2541], ["Cl", "16m", 0.23, 0.23, 0.3886]], "relaxed_in": "r²SCAN+rVV10", "starting_structure": "a calculated one, made by putting other elements into a structure from the Materials Project or the Crystallography Open Database and relaxing it with the learned potential PET-OMat"}, "ground_state": {"method": "r²SCAN+rVV10", "program": "dft", "energy_above_hull_meV_per_atom": 4, "magnetic_order": "ferromagnetic", "kind_of_order_is_decided_in_this_method": false}, "notes_on_the_results": {"notes": ["By Löwdin's projections, Cl1's p orbital along the axis of Vzz holds 1.76 electrons, and the two across it 1.84 each on average; Cl2's p orbital along the axis of Vzz holds 1.70 electrons, and the two across it 1.83 each on average. These counts move charge from anions to cations, so they compare only between sites with like neighbours, and to about 0.03 electron. In our tests an imbalance of under 0.2 electron followed the gradient poorly.", "Where the asymmetry is near 1, Vzz's sign and axis say little.", "The remaining notes are on the crystal's structure and ground state.", "The magnetic order is undecided, since the lowest states are too close to rank with confidence.", "In r²SCAN+rVV10, a gap as narrow as this crystal's is often half the real one, or less."]}, "run_times": {"this_property": ["r²SCAN+rVV10 single point with electric field gradients (16 atoms, 75 k-points, spin-polarised): 38 s on 16 vCPUs (Intel Xeon).", "r²SCAN+rVV10 single point (16 atoms, 75 k-points, spin-polarised): 45 s on 16 vCPUs (Intel Xeon).", "Together these used 22 vCPU-minutes."]}}